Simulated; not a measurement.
{"formula": "Ni8ZnSn2", "space_group": "Immm", "property": "Mössbauer parameters", "of": {"nucleus": "119Sn"}, "method": {"name": "r²SCAN", "program": "dft", "known_error": "In our tests its isomer shifts missed 27 measured ones by 0.12 mm/s on average, and its splittings were typically a quarter off, and too large for tin(II)."}, "notes": ["The parameters are for atoms at rest. Velocities are for the γ ray of 23.87 keV. The splitting has the sign of eQVzz, for the excited level's tabulated quadrupole moment Q of −132 mb (Stone, IAEA, INDC(NDS)-0833, 2021).", "The hyperfine field rests on the calculated magnetic order, leaves out its orbital and dipolar parts, and isn't given as a value. At Sb in Pd₂MnSb it was 15% too large (Phys. Rev. C 13, OSTI 7362589).", "The isomer shift is against CaSnO₃ or SnO₂, from the density at the nucleus by a straight line that is fitted to the measured shifts of 27 sites. How well it ranks similar crystals hasn't been tested.", "Spin–orbit coupling is left out, which can move the gradients at and beside Sn. In our tests it moved some heavy elements' by next to nothing, and Bi's in Bi₂Se₃ by over half.", "The gradients are those of the magnetic state, whose order, uneven filling of the orbitals or slight distortion can give a site a gradient or an asymmetry that the structure's symmetry forbids."], "caution": "The crystal's structure or ground state is in some doubt; see the notes after the results.", "structure": {"cell": {"a": 3.609, "b": 7.26, "c": 10.712}, "sites": [["Ni", "4g", 0, 0.2262, 0], ["Ni", "4i", 0, 0, 0.1704], ["Ni", "8l", 0, 0.2596, 0.334], ["Zn", "2b", 0, 0.5, 0.5], ["Sn", "4j", 0.5, 0, 0.3511]], "relaxed_in": "r²SCAN", "starting_structure": "a calculated one from the Alexandria database"}, "values": {"sites": {"Sn": {"isomer_shift_mm_per_s": 1.52, "quadrupole_splitting_mm_per_s": 0.88, "Vzz_1e21_V_per_m2": -10.6, "asymmetry": 0.01, "Vzz_axis": "along b", "contact_hyperfine_field_T": null}}}, "ground_state": {"method": "r²SCAN", "program": "dft", "energy_above_hull_meV_per_atom": 70, "magnetic_order": "ferromagnetic"}, "notes_on_the_results": {"notes": ["At Sn the calculation gives a contact hyperfine field of +0.1 T, counted as positive along the crystal's net spin moment.", "By Löwdin's projections, Sn's valence shell holds 1.47 s and 3.05 p electrons, of which the p orbital along the axis of Vzz holds 1.12 electrons, and the two across it 0.97 each on average. These counts move charge from anions to cations, so they compare only between sites with like neighbours, and to about 0.03 electron. In our tests an imbalance of under 0.2 electron followed the gradient poorly. In a few test crystals an s electron was worth about +3.6 mm/s of shift, and a p electron −0.4.", "The remaining notes are on the crystal's structure and ground state.", "DFT often gives a metal weak moments that the real one lacks, so this one's may not be real."]}, "run_times": {"this_property": ["r²SCAN single point with electric field gradients, 2 runs (11 atoms, spin-polarised): 41 s (675 k-points) and 65 s (1,296 k-points) on 16 vCPUs (AMD EPYC).", "r²SCAN single point (11 atoms, 720 k-points, spin-polarised): 79 s on 16 vCPUs (Intel Xeon).", "Together these used 49 vCPU-minutes."]}}